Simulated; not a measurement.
{"formula": "CuPS3", "space_group": "C2/m", "property": "electric field gradients and quadrupole couplings", "method": {"name": "r²SCAN+rVV10", "program": "dft", "known_error": "In our tests on 74 crystals, none a known magnet or with a U, 83 quadrupole couplings lay typically 10% from the measured ones, but small ones can be far off, and in four salts with nearly degenerate d orbitals Fe's Mössbauer splittings were mostly 1.6 to 3 times too large."}, "notes": ["The gradients are for atoms at rest. Vzz is the tensor's principal value of largest size. A coupling is the size of eQVzz/h, for the isotope's tabulated quadrupole moment Q (Stone, IAEA, INDC(NDS)-0833, 2021). A site's number counts its element's sites in the structure's order.", "The gradients are those of the magnetic state, whose order, uneven filling of the orbitals or slight distortion can give a site a gradient or an asymmetry that the structure's symmetry forbids. Where it makes a site's atoms differ, the largest is given. An NQR line leaves out the hyperfine field of that order, which would split it.", "The remaining notes are on the crystal's structure and ground state.", "r²SCAN+rVV10 can give a metal moments that are too large, or that the real one lacks, and can choose the wrong order."], "caution": "Some of these results are doubtful; see the notes after them.", "values": {"sites": {"Cu": {"Vzz_1e21_V_per_m2": -0.36, "asymmetry": 0.37, "Vzz_axis": "at 48° to its shortest bond (to S)", "isotope": "63Cu", "quadrupole_coupling_size_MHz": 1.91, "highest_NQR_line_MHz": 0.979}, "P": {"Vzz_1e21_V_per_m2": -1.4, "asymmetry": 0.08}, "S1": {"Vzz_1e21_V_per_m2": 15.8, "asymmetry": 0.07, "isotope": "33S", "quadrupole_coupling_size_MHz": 26.5, "highest_NQR_line_MHz": 13.3}, "S2": {"Vzz_1e21_V_per_m2": 15.9, "asymmetry": 0.1, "isotope": "33S", "quadrupole_coupling_size_MHz": 26.6, "highest_NQR_line_MHz": 13.3}}}, "structure": {"cell": {"a": 5.846, "b": 10.134, "c": 6.664, "beta": 106.95}, "sites": [["Cu", "4g", 0, 0.167, 0], ["P", "4i", 0.4421, 0, 0.8283], ["S", "4i", 0.2443, 0, 0.244], ["S", "8j", 0.2503, 0.3314, 0.2443]], "relaxed_in": "r²SCAN+rVV10", "starting_structure": "a calculated one from the Open Quantum Materials Database"}, "ground_state": {"method": "r²SCAN+rVV10", "program": "dft", "energy_above_hull_meV_per_atom": 58, "magnetic_order": "ferromagnetic", "kind_of_order_is_decided_in_this_method": false}, "notes_on_the_results": {"notes": ["By Löwdin's projections, Cu's d orbitals hold 9.58 electrons, and dxy + dx²−y² − (dxz + dyz)/2 − dz² is +0.02, with z along the axis of Vzz. These counts move charge from anions to cations, so they compare only between sites with like neighbours, and to about 0.03 electron. A positive imbalance makes Vzz more positive, but uneven p orbitals, which aren't counted, often outweigh it.", "At P, S1 and S2, a coarser mesh of k-points may change the gradient by up to a quarter, or by 0.04 × 10²¹ V/m² where it is small.", "The remaining notes are on the crystal's structure and ground state.", "The crystal lies 58 meV per atom above another structure of this formula, one from the Materials Project in space group P4_2/mnm.", "The magnetic order is undecided, since the lowest states are too close to rank with confidence."]}, "run_times": {"this_property": ["r²SCAN+rVV10 single point with electric field gradients, 2 runs (10 atoms, spin-polarised): 96 s (1,089 k-points) and 2.9 min (2,156 k-points) on 16 vCPUs (Intel Xeon).", "r²SCAN+rVV10 single point (10 atoms, 480 k-points, spin-polarised): 53 s on 16 vCPUs (Intel Xeon).", "Together these used 86 vCPU-minutes."]}}